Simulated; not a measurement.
{"formula": "Zr5Ru4Ag", "space_group": "P4/mmm", "property": "Mössbauer parameters", "of": {"nucleus": "99Ru"}, "method": {"name": "r²SCAN", "program": "dft", "known_error": "In our tests its isomer shifts missed 11 measured ones by 0.06 mm/s on average, of a range of 1.9."}, "notes": ["The parameters are for atoms at rest. Velocities are for the γ ray of 89.4 keV. The coupling is eQVzz, for the excited level's tabulated quadrupole moment Q of +231 mb (Stone, IAEA, INDC(NDS)-0833, 2021). A site's number counts its element's sites in the structure's order.", "The isomer shift is against Ru metal, from the density at the nucleus by a straight line that is fitted to the measured shifts of 11 sites. Four of those are complex ions, which we calculated in salts of our own choice. We haven't compared this nucleus's calculated couplings with measured ones."], "caution": "Some of these results are doubtful; see the notes after them.", "structure": {"cell": {"a": 3.247, "c": 16.979}, "sites": [["Zr", "1a", 0, 0, 0], ["Zr", "2g", 0, 0, 0.1931], ["Zr", "2g", 0, 0, 0.3862], ["Ru", "2h", 0.5, 0.5, 0.0963], ["Ru", "2h", 0.5, 0.5, 0.2902], ["Ag", "1d", 0.5, 0.5, 0.5]], "relaxed_in": "r²SCAN", "starting_structure": "a calculated one from the Alexandria database"}, "values": {"sites": {"Ru1": {"isomer_shift_mm_per_s": -0.04, "quadrupole_coupling_mm_per_s": 0.03}, "Ru2": {"isomer_shift_mm_per_s": 0.0, "quadrupole_coupling_mm_per_s": -0.03, "Vzz_1e21_V_per_m2": -0.44, "asymmetry": 0, "Vzz_axis": "along c"}}, "mean_isomer_shift_mm_per_s": -0.02}, "ground_state": {"method": "r²SCAN", "program": "dft", "energy_above_hull_meV_per_atom": 36, "magnetic_order": "none"}, "notes_on_the_results": {"notes": ["At Ru1, a coarser mesh of k-points changes the quadrupole coupling by 0.01 mm/s.", "So its gradient, in 10²¹ V/m², isn't given as a value: Vzz = +0.34 along c and η = 0.", "By Löwdin's projections, Ru1's d orbitals hold 7.43 electrons, and dxy + dx²−y² − (dxz + dyz)/2 − dz² is −0.02, with z along the axis of Vzz; Ru2's d orbitals hold 7.42 electrons, and dxy + dx²−y² − (dxz + dyz)/2 − dz² is −0.03, with z along the axis of Vzz. These counts move charge from anions to cations, so they compare only between sites with like neighbours, and to about 0.03 electron. A positive imbalance makes Vzz more positive, but uneven p orbitals, which aren't counted, often outweigh it."]}, "run_times": {"this_property": ["r²SCAN single point with electric field gradients (10 atoms, 2,166 k-points): 17 s on 16 vCPUs (AMD EPYC).", "r²SCAN single point with electric field gradients (10 atoms, 1,024 k-points): 32 s on 4 vCPUs (AMD EPYC).", "r²SCAN single point (10 atoms, 484 k-points): 29 s on 4 vCPUs (AMD EPYC).", "Together these used 8.6 vCPU-minutes."]}}